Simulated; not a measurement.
{"fragment": "Rh(C2H4)2(acac)", "formula": "RhC9H15O2", "covered_by": "Si*, 8 in the cell, or 4.5 a nm²", "abbreviations": {"acac": "acetylacetonate, C5H7O2"}, "face": "Rh(211)", "about": "Part of a network of reactions for the thermal atomic layer deposition of Rh on itself. The slab was cut from the crystal at rev-vdW-DF2's lattice (a = 3.811 Å), and is 8.4 Å thick, with its lowest 50% of atoms held. It has (111) terraces three atoms wide, between (100) steps. In rev-vdW-DF2's tests of this slab with Cl, CO and an adatom, a finer k-mesh than the energies' moved an energy of adsorption by up to 0.02 eV (1.3%), a wider cell (where the site was the same) by 0.006 eV (0.4%), and more held layers by 0.03 eV (1.7%), where the percentages are of those energies' mean size. The clean slab has no moment in rev-vdW-DF2, but r²SCAN+rVV10 has a magnetic state that is 2 meV an atom lower, which isn't used.", "method": "Plane-wave PAW DFT in our DFT code. rev-vdW-DF2 made the structures and vibrations, from starts that learned potentials proposed, and r²SCAN+rVV10, optB88-vdW and RPBE are single points on those structures. optB88-vdW is close kin to rev-vdW-DF2, so their agreement shows little. RPBE has no dispersion, so it binds large fragments too weakly, to the slab and to each other. A star marks what is adsorbed. Energies are electronic, with no zero-point energy unless they say so. PET-MAD ran with D3 dispersion. The slab is Rh120, with its lowest 60 atoms held, in a cell of 1.78 nm² by 27.5 Å, with a dipole correction. Its k-mesh is 2×2 shifted for structures and 2×2 shifted for energies, which are extrapolated from a Gaussian smearing of 0.2 eV. Each energy had a search for lower electronic states. rev-vdW-DF2's also tested for a magnet, and the other methods have spin only where it found one. In a bond or a structure the slab's atoms are marked (s) and the layer's (l), and z is from the slab's highest atom under the layer alone. Atoms count as bonded within 1.22 times the sum of their covalent radii plus 0.1 Å, and hollows of different stacking aren't told apart. Wavenumbers are with the slab held still, so by the reduced mass the stretch of a bond to one of its atoms is too low, by up to about half where that atom is much the lighter. The layer is held still too, so the stretch of a heavy atom's bond to one of its light atoms can be several times too low. The layer serves as the surface. Its atoms stay near their places in the lowest arrangement found in which all touch the slab, and none of the slab's moves by over about 1.8 Å. Each energy is taken against that layer alone. Whatever the equation names is added to the whole layer. Whether such a layer would form, or last at a process's temperature, isn't tested here.", "the_layer_alone_in_rev-vdW-DF2": {"copies_by_their_bonds": {"Si to 5 Rh": 8}, "contacts_of_bonding_length_between_copies": {"Si–Si": 6}}, "known_errors": ["Against 9 binding energies of H, O and small molecules on Ru, Rh and Ir, derived from measurements, the mean absolute error was 0.33 eV (29% of the mean size) in rev-vdW-DF2, 0.49 (43%) in r²SCAN+rVV10, 0.33 (29%) in optB88-vdW and 0.29 (25%) in RPBE. In rev-vdW-DF2, all of them were too strong. RPBE's error is mostly that of NH₃ and two alkanes, which it binds too weakly or not at all. In rev-vdW-DF2, 7 differences between them of over 0.2 eV (0.61 on average) were 25% off, and 100% had the right sign. So rev-vdW-DF2 missed our pass mark (0.2 eV and 25%, with differences under 50% off and 85% right in sign). Trends between faces are barely tested. No measured case had a halogen, a precursor or a large ligand, or was on Mo or a compound.", "In all 26 whole reactions that were checked against tabulated enthalpies (of metal halides, carbonyls and RuO₄), all four methods put the way from the gaseous precursor to the film too far uphill, by a mean 1.6 to 1.9 eV a molecule (47% to 57% of the mean size). Their spread doesn't show this error, and how it's shared among the steps is unknown.", "That check is of clean faces. Among spectators only two values were checked, water's binding among O on Ru and CO's barrier to burning among O on Rh (with 0.44 of a layer, against the measured 0.5), and the mean absolute error was 0.18 eV (20% of the mean size) in rev-vdW-DF2, 0.33 (37%) in r²SCAN+rVV10, 0.18 (21%) in optB88-vdW and 0.27 (30%) in RPBE. These are too few for a pass.", "A lower arrangement may exist. A fragment that is no step's reactant has seldom had such a start.", "Of 161 random states and tops on covered faces, a search twice as long from another seed found one lower by over 0.1 eV for 29 (18%), by 1.12 eV at most, and only a higher one for 25. It found one for 1 of the 2 that had none.", "In 14 random cases with no spin in the narrower cells, VASP's r²SCAN+rVV10 gave the saddles' heights over their two ends within 0.008 eV of this program's on average (1.0% of their mean size), and 0.04 eV at worst."], "search": "The learned potential PET-MAD relaxed 112 starts, and then 96 changes to the lowest. The starts brought the free molecule down onto the layer, and as that could bond its centre to the surface, 72 more were docked. Another learned potential relaxed the lowest again, with more starts. DFT relaxed 4 of the proposed structures.", "reaction": "Rh(C2H4)2(acac)(g) → Rh(C2H4)2(acac)*", "its_energy_eV": {"covered": {"rev-vdW-DF2": -2.92, "r²SCAN+rVV10": -3.77, "optB88-vdW": -2.9, "RPBE": 0.09, "range": "3.86 eV, 160% of their mean size (0.87 eV without RPBE)", "signs": "differ, but only by RPBE's"}, "clean": {"rev-vdW-DF2": -2.76, "r²SCAN+rVV10": -3.37, "optB88-vdW": -2.76, "RPBE": -0.04}}, "rise_from_the_clean_face_eV": {"rev-vdW-DF2": -0.16, "r²SCAN+rVV10": -0.39, "optB88-vdW": -0.14, "RPBE": 0.13, "range": "0.52 eV, 254% of their mean size (0.25 eV without RPBE)", "signs": "differ, but only by RPBE's"}, "in_rev-vdW-DF2": {"bonded": "Rh to 1 Si; C to 1 Si; C to 1 Rh (×3); O to 1 Si; O to 1 Rh", "bonded_on_the_clean_face": "Rh to 2 Rh; C to 1 Rh (×3); H to 1 Rh; O to 1 Rh (×2)", "bonds_to_the_slab_Å": {"Rh1–Si(l)": [2.28], "C8–Si(l)": [1.91], "C18–Rh(s)": [2.11], "O19–Si(l)": [1.74], "C20–Rh(s)": [2.2], "C22–Rh(s)": [2.24], "O27–Rh(s)": [2.19]}, "own_bonds_Å": {"Rh1–C2": 2.22, "Rh1–C5": 2.13, "C2–C5": 1.39, "Rh1–C11": 2.05, "C8–C11": 1.52, "C14–C18": 1.52, "Rh1–O19": 2.31, "C18–O19": 1.49, "C18–C20": 1.49, "C20–C22": 1.42, "C22–C23": 1.51, "Rh1–O27": 2.06, "C22–O27": 1.37}, "bader_charge_e": -1.95, "bader_charges_e": {"Rh1": 0.24, "C2": -0.08, "C5": -0.1, "C8": -0.66, "C11": -0.08, "C14": 0.02, "C18": 0.3, "O19": -1.25, "C20": -0.09, "C22": 0.48, "C23": 0.03, "O27": -1.03}, "work_function_eV": {"the_layer_alone": 5.2, "with_it": 4.28}, "structure_Å": "Rh1 0.00 0.00 2.46; C2 -1.96 -0.77 3.17; H3 -2.21 -1.70 2.64; H4 -2.72 0.02 3.09; C5 -1.01 -0.76 4.18; H6 -1.00 0.03 4.93; H7 -0.48 -1.69 4.44; C8 -0.41 3.00 2.04; H9 0.64 3.14 1.71; H10 -0.72 3.98 2.47; C11 -0.53 1.89 3.06; H12 0.19 2.06 3.89; H13 -1.54 1.86 3.49; C14 2.54 -3.56 2.32; H15 2.38 -3.37 3.40; H16 3.61 -3.79 2.16; H17 1.96 -4.44 2.04; C18 2.12 -2.31 1.55; O19 0.68 -2.11 1.83; C20 3.02 -1.20 1.96; H21 3.81 -1.51 2.66; C22 2.79 0.21 1.95; C23 3.41 1.09 3.01; H24 2.75 1.11 3.90; H25 3.50 2.13 2.64; H26 4.40 0.73 3.31; O27 1.63 0.74 1.44; Si(l) -1.05 0.04 0.44; Si(l) -1.46 2.81 0.45; Rh(s) 2.24 -2.19 -0.55; Si(l) -0.24 -2.59 0.43; Rh(s) 4.12 -0.36 0.25; Rh(s) 1.73 0.56 -0.74"}, "notes": ["Rh(C2H4)2(acac)* is bound differently on the clean face (Rh to 2 Rh; C to 1 Rh (×3); H to 1 Rh; O to 1 Rh (×2)), so the two faces' values are of unlike states."], "run_times": ["a search for a fragment's layers with the learned potential PET-MAD (162 atoms): 6,352 s on 16 vCPUs (Intel Xeon).", "anneals by molecular dynamics, and relaxations with a learned potential, and not DFT (128 atoms): 90 s on one shared H100.", "relaxations with a learned potential, and not DFT, 2 runs (128 to 155 atoms): 1 to 43 s each on one shared H100.", "rev-vdW-DF2 relaxation of a slab in our DFT code, 8 runs (128 to 155 atoms): 144 to 901 s each on 16 vCPUs (AMD EPYC, Intel Xeon).", "rev-vdW-DF2 single point on a slab in our DFT code, with a search for lower electronic states, 5 runs (128 to 155 atoms): 108 to 1,669 s each on 16 vCPUs (AMD EPYC, Intel Xeon).", "a search for a fragment's poses with the learned potential PET-MAD (155 atoms): 3,264 s on 16 vCPUs (AMD EPYC).", "r²SCAN+rVV10 single point on a slab in our DFT code, with a search for lower electronic states, 2 runs (128 to 155 atoms): 305 to 802 s each on 16 vCPUs (AMD EPYC, Intel Xeon).", "optB88-vdW single point on a slab in our DFT code, with a search for lower electronic states, 2 runs (128 to 155 atoms): 135 to 142 s each on 16 vCPUs (AMD EPYC).", "RPBE single point on a slab in our DFT code, with a search for lower electronic states, 2 runs (128 to 155 atoms): 88 to 199 s each on 16 vCPUs (AMD EPYC, Intel Xeon).", "rev-vdW-DF2 force constants of an adsorbate by finite differences in our DFT code, 5 runs (155 atoms): 1,594 to 2,480 s each on 16 vCPUs (AMD EPYC, Intel Xeon)."]}